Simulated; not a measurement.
{"material": "amorphous La₀.₇Si₀.₃O₁.₆₅ on monolayer MoS₂", "family": "amorphous insulators on monolayer channels", "design": {"channel": "MoS2", "host": "La", "guest": "Si", "share": 0.3, "nitrogen": 0}, "what": "one periodic stack of amorphous La₀.₇Si₀.₃O₁.₆₅ and monolayer MoS₂, with two interfaces", "formula": "La28Mo12H8O70S24Si12", "method": "A stack is periodic, with one perfect trigonal prismatic sheet of 12 formula units between the two faces of a film of the insulator. The film was melted and quenched alone by the learned potential PET-MAD, with every mass set to 25 u, and four hydrogens on each face, which extra anions balance (two H₂O in an oxide). Restraints kept it within 21 Å, the anions apart, and each hydrogen on an anion near its face. That potential, with D3's dispersion, laid the sheet on the film and set the stack's height. Then r²SCAN+rVV10 relaxed its atoms for up to about eight steps at Γ, and r²SCAN at one other k-point lined up the sheet and the film's middle by the potentials at their atoms. The insulator's edges are medians over 6 cells of the glass alone, which PET-MAD quenched and r²SCAN relaxed. They are from PBE0 with 1/ε∞ of exact exchange, in one snapshot of PET-MAD's zero-point and 300 K vibrations. The sheet is cut from the 2H crystal, as r²SCAN+rVV10 relaxes that. Its edges are the free sheet's in HSE06, each moved as spin–orbit coupling moves r²SCAN's. The code is our DFT code, but for the crystal, the spin–orbit shifts and the glass's ε∞, which are VASP's.", "check_against_measurements": {"summary": "This method failed its check, against 20 barriers for holes by photoemission on MoS₂ and WS₂ of one or more layers. A change of insulator was 1.31 eV off (root mean square), where 0.5 was allowed and predicting no change gives 1.28. The values were 1.0 eV off, and the worst, one each of TiO₂ and ZnO, 2.5 eV. Three changes of channel on silica were 0.95 eV off, against 0.57. Six conduction edges by internal photoemission were from 0.4 eV too low to 1.4 eV too high. These figures are from before hydrogen was tethered to the anions in the melt. The channel's gap, which the barrier for electrons subtracts, is unchecked, as are the density, the permittivity and the bonds.", "properties": {}}, "caveats": ["The barriers rest on the dipoles of the film's faces, which the potential and the assumed amount of hydrogen set, and the standard errors leave that out. The potential feels no long-range field, and nothing keeps a film unpolarised. So a stack's barriers are for the film's middle, between faces whose own can differ by 2 eV. An insulator that is grown on a sheet may meet it quite differently, and its screening of the sheet's gap isn't included.", "A stack has a gap if r²SCAN gives it over 0.3 eV at its one k-point. The others are averaged in, and the mean is unsound if they are the majority.", "By our own rule, a cell is partly crystallised if its cations' strongest Bragg peak is over half a perfect crystal's. Glassy ones have 0.15 to 0.4 of it, and some lie between.", "The hybrid's gaps of these glasses can miss those of real films by about 2 eV either way. Silica's is 9.9 eV against a measured 8.9 (Afanas'ev and Stesmans, 2000).", "The quick quench leaves defects in some films, such as molecules of water, or silicon with under four anions."], "this_stack": {"electron_barrier_ev": 3.453, "hole_barrier_ev": 0.493, "r2scan_gap_at_one_k_point_ev": 1.121}, "mean_of_all_stacks": {"electron_barrier_ev": 3.73, "hole_barrier_ev": 0.213, "percent_with_a_gap": 93.75}, "partly_crystallised": false, "strongest_bragg_peak_of_the_cations": 0.284, "closest_pair_across_without_hydrogen": {"atoms": "S–O", "angstrom": 2.79}, "hydrogens_on_no_anion": 0, "oxygens_with_two_or_more_hydrogens": 0, "silicons_with_under_four_anions": 0, "quench_ps": 14.4, "structure_from_learned_potential": {"lattice_angstrom": [[11.0, 0.0, 0.0], [-5.5, 9.526, 0.0], [0.0, 0.0, 25.157]], "sites_fractional": [["Mo", 0.1731, 0.6668, 0.0578], ["S", 0.8416, 0.3331, 0.9959], ["S", 0.8409, 0.3333, 0.1198], ["Mo", 0.3391, 0.9982, 0.0577], ["S", 0.0076, 0.6667, 0.9956], ["S", 0.0073, 0.6668, 0.1195], ["Mo", 0.1729, 0.1662, 0.0575], ["S", 0.842, 0.8352, 0.9978], ["S", 0.8412, 0.8325, 0.1189], ["Mo", 0.3406, 0.5001, 0.0581], ["S", 0.0071, 0.1668, 0.9958], ["S", 0.0088, 0.1675, 0.1197], ["Mo", 0.5065, 0.833, 0.0576], ["S", 0.1743, 0.5001, 0.9962], ["S", 0.1745, 0.5013, 0.1196], ["Mo", 0.5079, 0.334, 0.0576], ["S", 0.1735, 1.0, 0.9958], ["S", 0.1738, 0.0009, 0.1193], ["Mo", 0.6733, 0.6656, 0.058], ["S", 0.3402, 0.333, 0.996], ["S", 0.3395, 0.3316, 0.1195], ["Mo", 0.8401, 0.0014, 0.0581], ["S", 0.5069, 0.6663, 0.9963], ["S", 0.507, 0.667, 0.1202], ["Mo", 0.6755, 0.1663, 0.0573], ["S", 0.3401, 0.8324, 0.9961], ["S", 0.34, 0.8329, 0.1195], ["Mo", 0.8423, 0.5005, 0.0573], ["S", 0.5076, 0.1664, 0.9961], ["S", 0.5082, 0.1665, 0.1185], ["Mo", 0.0088, 0.8325, 0.0578], ["S", 0.6743, 0.4996, 0.9957], ["S", 0.6766, 0.5003, 0.1187], ["Mo", 0.0077, 0.3331, 0.0579], ["S", 0.6736, 0.9997, 0.9957], ["S", 0.6711, 0.0001, 0.1189], ["O", 0.3035, 0.8616, 0.8669], ["La", 0.1677, 0.537, 0.4893], ["O", 0.8749, 0.5462, 0.3404], ["O", 0.8411, 0.4208, 0.4302], ["O", 0.1903, 0.9648, 0.4069], ["Si", 0.6613, 0.4957, 0.2605], ["O", 0.9127, 0.7916, 0.8262], ["O", 0.5687, 0.249, 0.8439], ["La", 0.7918, 0.0227, 0.7368], ["La", 0.0775, 0.7935, 0.4904], ["O", 0.0176, 0.572, 0.2556], ["O", 0.5538, 0.9329, 0.3667], ["Si", 0.8982, 0.9459, 0.4523], ["O", 0.6114, 0.2866, 0.5661], ["Si", 0.4081, 0.4806, 0.4053], ["La", 0.6351, 0.6028, 0.5128], ["O", 0.3803, 0.1587, 0.51], ["O", 0.8844, 0.0277, 0.8216], ["O", 0.3695, 0.3358, 0.8522], ["O", 0.9686, 0.7075, 0.6464], ["O", 0.2433, 0.2913, 0.7257], ["O", 0.479, 0.4913, 0.583], ["La", 0.1766, 0.703, 0.6305], ["O", 0.3655, 0.9191, 0.6787], ["O", 0.8223, 0.0004, 0.2144], ["La", 0.6149, 0.3645, 0.3821], ["O", 0.141, 0.3773, 0.2443], ["La", 0.4265, 0.1722, 0.2387], ["Si", 0.7227, 0.9388, 0.2663], ["O", 0.3401, 0.4797, 0.4621], ["La", 0.0903, 0.2837, 0.6538], ["O", 0.7978, 0.4634, 0.786], ["O", 0.6773, 0.356, 0.2638], ["O", 0.9951, 0.0869, 0.4156], ["O", 0.0118, 0.4595, 0.6535], ["O", 0.0582, 0.6034, 0.5474], ["O", 0.355, 0.6502, 0.5566], ["La", 0.2923, 0.8508, 0.3761], ["O", 0.7209, 0.7026, 0.8896], ["O", 0.5958, 0.7771, 0.2705], ["O", 0.3587, 0.3185, 0.3921], ["La", 0.4921, 0.4633, 0.6862], ["O", 0.3042, 0.5107, 0.6487], ["La", 0.1994, 0.2247, 0.4808], ["O", 0.9665, 0.2502, 0.7365], ["O", 0.7269, 0.2145, 0.3515], ["La", 0.0797, 0.0148, 0.3418], ["La", 0.6159, 0.4765, 0.845], ["O", 0.6093, 0.1411, 0.4784], ["O", 0.1802, 0.8909, 0.5723], ["O", 0.3897, 0.5748, 0.3587], ["Si", 0.9712, 0.9507, 0.8074], ["La", 0.6029, 0.2303, 0.7513], ["O", 0.5294, 0.4567, 0.221], ["O", 0.7431, 0.9334, 0.4587], ["O", 0.0063, 0.4032, 0.3584], ["O", 0.714, 0.4549, 0.6799], ["Si", 0.9512, 0.6522, 0.2868], ["O", 0.824, 0.9849, 0.6403], ["O", 0.0575, 0.8063, 0.3084], ["La", 0.9617, 0.8816, 0.6011], ["O", 0.1384, 0.0634, 0.817], ["La", 0.3267, 0.8014, 0.7794], ["Si", 0.68, 0.8329, 0.6302], ["O", 0.3225, 0.8061, 0.4643], ["Si", 0.342, 0.5113, 0.5858], ["O", 0.9949, 0.9726, 0.505], ["La", 0.3943, 0.5249, 0.268], ["O", 0.2943, 0.9494, 0.2336], ["O", 0.5969, 0.5188, 0.3163], ["O", 0.1513, 0.0975, 0.6336], ["O", 0.3673, 0.0426, 0.781], ["O", 0.705, 0.7153, 0.6581], ["O", 0.0887, 0.6438, 0.4119], ["O", 0.2066, 0.5426, 0.7933], ["O", 0.8291, 0.9656, 0.3163], ["O", 0.4388, 0.2236, 0.6879], ["O", 0.5061, 0.9899, 0.5922], ["La", 0.9049, 0.3409, 0.2749], ["O", 0.5942, 0.9908, 0.7882], ["La", 0.1864, 0.3221, 0.8079], ["La", 0.6574, 0.769, 0.3662], ["O", 0.8152, 0.6385, 0.2535], ["Si", 0.9591, 0.5066, 0.3862], ["O", 0.8492, 0.675, 0.5396], ["O", 0.5966, 0.3809, 0.4721], ["O", 0.466, 0.0967, 0.3256], ["O", 0.8718, 0.8105, 0.418], ["O", 0.6601, 0.0494, 0.2717], ["O", 0.0301, 0.2986, 0.4786], ["O", 0.1203, 0.7203, 0.735], ["O", 0.2502, 0.2121, 0.2777], ["Si", 0.5978, 0.0687, 0.3295], ["La", 0.3667, 0.1139, 0.6021], ["La", 0.8403, 0.667, 0.7314], ["O", 0.2083, 0.3696, 0.561], ["O", 0.9602, 0.9333, 0.7402], ["Si", 0.5539, 0.2403, 0.506], ["La", 0.5207, 0.8944, 0.5136], ["O", 0.598, 0.5571, 0.7639], ["O", 0.5525, 0.8382, 0.6633], ["La", 0.3488, 0.1065, 0.8663], ["La", 0.2173, 0.0569, 0.7236], ["La", 0.8299, 0.4755, 0.6041], ["O", 0.6468, 0.1028, 0.6849], ["Si", 0.5215, 0.9698, 0.6553], ["O", 0.5787, 0.5698, 0.4179], ["O", 0.6565, 0.809, 0.5666], ["La", 0.9987, 0.4787, 0.7498], ["La", 0.8363, 0.1956, 0.432], ["H", 0.8367, 0.939, 0.191], ["H", 0.2202, 0.8551, 0.2271], ["H", 0.1331, 0.3818, 0.206], ["H", 0.19, 0.2375, 0.2575], ["H", 0.744, 0.7506, 0.9232], ["H", 0.2733, 0.7961, 0.8959], ["H", 0.813, 0.7527, 0.8647], ["H", 0.6168, 0.9982, 0.8254]]}, "structure_after_r2scan": {"lattice_angstrom": [[11.0, 0.0, 0.0], [-5.5, 9.526, 0.0], [0.0, 0.0, 25.157]], "sites_fractional": [["Mo", 0.1833, 0.6653, 0.053], ["S", 0.8505, 0.3319, 0.9905], ["S", 0.8499, 0.3316, 0.115], ["Mo", 0.3491, 0.9972, 0.0531], ["S", 0.0168, 0.6646, 0.9902], ["S", 0.0165, 0.6651, 0.1151], ["Mo", 0.1826, 0.1652, 0.0526], ["S", 0.8515, 0.8336, 0.992], ["S", 0.8515, 0.8311, 0.1141], ["Mo", 0.35, 0.498, 0.0535], ["S", 0.0161, 0.1653, 0.9904], ["S", 0.0165, 0.165, 0.1152], ["Mo", 0.5162, 0.8319, 0.0529], ["S", 0.184, 0.4983, 0.991], ["S", 0.1832, 0.4988, 0.115], ["Mo", 0.5164, 0.3322, 0.0536], ["S", 0.1834, 0.9983, 0.9905], ["S", 0.1822, 0.9983, 0.1145], ["Mo", 0.6834, 0.6644, 0.053], ["S", 0.3503, 0.3323, 0.9911], ["S", 0.348, 0.3299, 0.1156], ["Mo", 0.8498, 0.9994, 0.0532], ["S", 0.5157, 0.6642, 0.9915], ["S", 0.5172, 0.6658, 0.1155], ["Mo", 0.6834, 0.1653, 0.0523], ["S", 0.3501, 0.8314, 0.9911], ["S", 0.3495, 0.8313, 0.1153], ["Mo", 0.8502, 0.4984, 0.0526], ["S", 0.5156, 0.1653, 0.991], ["S", 0.5165, 0.1643, 0.1149], ["Mo", 0.0173, 0.8311, 0.0525], ["S", 0.6824, 0.4975, 0.9909], ["S", 0.685, 0.4988, 0.115], ["Mo", 0.0167, 0.3316, 0.0529], ["S", 0.6831, 0.9983, 0.9903], ["S", 0.6819, 0.9999, 0.114], ["O", 0.2941, 0.8592, 0.8709], ["La", 0.1696, 0.5386, 0.4911], ["O", 0.8842, 0.5538, 0.3375], ["O", 0.8401, 0.4237, 0.4273], ["O", 0.1908, 0.9673, 0.4077], ["Si", 0.6632, 0.5031, 0.2602], ["O", 0.9307, 0.8007, 0.8368], ["O", 0.5656, 0.2474, 0.8485], ["La", 0.7846, 0.0233, 0.7425], ["La", 0.0735, 0.7922, 0.4938], ["O", 0.0154, 0.5753, 0.2498], ["O", 0.5603, 0.9398, 0.3668], ["Si", 0.8958, 0.9469, 0.4523], ["O", 0.6082, 0.2896, 0.5662], ["Si", 0.4101, 0.4824, 0.4081], ["La", 0.6274, 0.5968, 0.5173], ["O", 0.3753, 0.1621, 0.5105], ["O", 0.8622, 0.009, 0.8297], ["O", 0.3695, 0.3401, 0.8579], ["O", 0.9625, 0.7083, 0.6479], ["O", 0.2421, 0.2973, 0.7287], ["O", 0.4699, 0.4806, 0.5864], ["La", 0.1728, 0.706, 0.6338], ["O", 0.3614, 0.9215, 0.6825], ["O", 0.7888, 0.9535, 0.2076], ["La", 0.6179, 0.3694, 0.3827], ["O", 0.1369, 0.3726, 0.2437], ["La", 0.4303, 0.1789, 0.2385], ["Si", 0.7101, 0.9232, 0.2651], ["O", 0.3376, 0.4696, 0.465], ["La", 0.0868, 0.2865, 0.658], ["O", 0.7956, 0.4668, 0.7901], ["O", 0.6797, 0.363, 0.2614], ["O", 0.9903, 0.0896, 0.416], ["O", 0.0056, 0.4586, 0.6564], ["O", 0.0588, 0.6036, 0.5496], ["O", 0.3633, 0.6493, 0.5555], ["La", 0.3002, 0.8555, 0.3815], ["O", 0.7218, 0.6864, 0.8993], ["O", 0.5767, 0.7672, 0.2744], ["O", 0.3657, 0.3266, 0.3877], ["La", 0.4859, 0.4648, 0.6891], ["O", 0.3005, 0.5166, 0.6499], ["La", 0.1919, 0.2223, 0.4833], ["O", 0.9645, 0.2493, 0.7428], ["O", 0.7276, 0.2171, 0.3482], ["La", 0.0762, 0.0108, 0.3436], ["La", 0.6171, 0.4787, 0.8486], ["O", 0.6044, 0.1417, 0.4784], ["O", 0.1758, 0.8929, 0.5747], ["O", 0.3896, 0.582, 0.3643], ["Si", 0.9668, 0.9543, 0.8134], ["La", 0.5964, 0.234, 0.7532], ["O", 0.5299, 0.4646, 0.2214], ["O", 0.7392, 0.9304, 0.4594], ["O", 0.0108, 0.4086, 0.357], ["O", 0.7098, 0.453, 0.6826], ["Si", 0.956, 0.6585, 0.2835], ["O", 0.8215, 0.9859, 0.6469], ["O", 0.0671, 0.8132, 0.3032], ["La", 0.9559, 0.885, 0.6028], ["O", 0.1313, 0.0743, 0.8214], ["La", 0.3208, 0.8036, 0.7818], ["Si", 0.6774, 0.8349, 0.6354], ["O", 0.3259, 0.8079, 0.4671], ["Si", 0.3372, 0.5087, 0.5876], ["O", 0.9906, 0.9728, 0.5055], ["La", 0.3863, 0.5138, 0.2762], ["O", 0.3063, 0.9598, 0.2172], ["O", 0.6016, 0.5234, 0.3171], ["O", 0.1451, 0.1006, 0.6356], ["O", 0.36, 0.0473, 0.7833], ["O", 0.698, 0.7144, 0.6632], ["O", 0.0911, 0.6458, 0.4129], ["O", 0.202, 0.548, 0.7979], ["O", 0.8262, 0.9542, 0.3114], ["O", 0.432, 0.2246, 0.689], ["O", 0.5027, 0.9918, 0.5956], ["La", 0.9049, 0.3472, 0.2751], ["O", 0.5845, 0.9911, 0.792], ["La", 0.1898, 0.3327, 0.8119], ["La", 0.6565, 0.7739, 0.3696], ["O", 0.8168, 0.6462, 0.2521], ["Si", 0.9632, 0.5116, 0.3851], ["O", 0.8453, 0.6745, 0.5408], ["O", 0.594, 0.3815, 0.4718], ["O", 0.4643, 0.091, 0.3207], ["O", 0.8757, 0.8171, 0.4156], ["O", 0.6612, 0.045, 0.2691], ["O", 0.0245, 0.3013, 0.4785], ["O", 0.115, 0.7197, 0.7368], ["O", 0.2479, 0.2086, 0.2751], ["Si", 0.6, 0.0694, 0.3267], ["La", 0.3638, 0.1182, 0.6038], ["La", 0.8364, 0.6653, 0.7323], ["O", 0.2002, 0.3699, 0.5628], ["O", 0.9502, 0.9277, 0.7477], ["Si", 0.5489, 0.241, 0.5064], ["La", 0.5248, 0.8963, 0.518], ["O", 0.5953, 0.5564, 0.7673], ["O", 0.5482, 0.8402, 0.6672], ["La", 0.3444, 0.1089, 0.8681], ["La", 0.2096, 0.0607, 0.726], ["La", 0.8274, 0.4759, 0.6061], ["O", 0.6432, 0.1054, 0.6884], ["Si", 0.5172, 0.9719, 0.659], ["O", 0.5798, 0.5752, 0.4212], ["O", 0.6607, 0.8134, 0.5713], ["La", 0.9927, 0.4776, 0.753], ["La", 0.8315, 0.1972, 0.4327], ["H", 0.8295, 0.8949, 0.2009], ["H", 0.2298, 0.8673, 0.2249], ["H", 0.1363, 0.3832, 0.2056], ["H", 0.1855, 0.2334, 0.2562], ["H", 0.7003, 0.757, 0.9104], ["H", 0.2241, 0.782, 0.8914], ["H", 0.8544, 0.7611, 0.8655], ["H", 0.6058, 0.0007, 0.8295]]}, "definitions": "The barrier for holes is the channel's valence edge less the insulator's, and that for electrons is the insulator's conduction edge less the channel's. By our own rule, the glass's valence edge passes over one filled level for every 20 anions, which in oxides usually puts it 0.2 to 0.7 eV under the highest, and with nitrogen can put it further. Its conduction edge passes over up to as many empty levels that are spread over fewer than ten atoms.", "run_times": ["r²SCAN and HSE06 on the channel in our DFT code, 2 runs (3 to 12 atoms): 8 to 30 s each on 16 vCPUs (AMD EPYC, Intel Xeon).", "melt, quench and vibrations of the glass with PET-MAD, 6 runs (98 atoms): 1,743 to 2,119 s each on 4 vCPUs (AMD EPYC).", "r²SCAN relaxation of the glass in our DFT code, 6 runs (98 atoms): 202 to 848 s each on 16 vCPUs (AMD EPYC, Intel Xeon).", "levels of the glass in our DFT code, once with HSE06 and twice with dielectric-dependent PBE0, 6 runs (98 atoms): 207 to 514 s each on 16 vCPUs (AMD EPYC).", "melt and quench of the film with PET-MAD, 16 runs (118 atoms): 1,985 to 2,770 s each on 4 vCPUs (AMD EPYC).", "relaxation of the sheet on the film with PET-MAD and D3, 16 runs (154 atoms): 447 to 1,553 s each on 4 vCPUs (AMD EPYC).", "r²SCAN+rVV10 relaxation of the stack in our DFT code, 16 runs (154 atoms): 77 to 162 s each on 16 vCPUs (AMD EPYC, Intel Xeon)."]}